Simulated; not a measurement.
{"formula": "Na2BaNb2O7", "space_group": "Imm2", "property": "band gap", "method": {"name": "HSE06, without phonons or spin–orbit coupling, but for the values that name the coupling", "program": "dft", "known_error": "In our tests on 25 oxides of early transition metals to which it gave 2 to 4 eV, HSE06 missed the measured gap, mostly an edge of absorption, by 0.4 eV on average, and was usually too wide."}, "notes": ["Coordinates of k are in the reciprocal axes of the conventional cell."], "structure": {"cell": {"a": 4.004, "b": 19.304, "c": 4.231}, "sites": [["Na", "4d", 0, 0.2591, 0], ["Ba", "2a", 0, 0, 0.4724], ["Nb", "4d", 0, 0.3914, 0.4549], ["O", "2b", 0, 0.5, 0.5113], ["O", "4d", 0, 0.0997, -0.0009], ["O", "4d", 0, 0.296, 0.5035], ["O", "4d", 0, 0.3967, 0.0141]], "relaxed_in": "r²SCAN", "starting_structure": "a calculated one from the Alexandria database"}, "values": {"band_gap_eV": 3.86, "gap_type": "indirect", "valence_top_at": "zone-boundary point k = (0.5, 0, 0.5)", "conduction_bottom_at": "zone-boundary point k = (0, 1, 0)", "least_direct_gap_eV": 4.48, "least_direct_gap_at": "Γ", "band_gap_with_spin_orbit_eV": 3.86}, "ground_state": {"method": "r²SCAN", "program": "dft", "energy_above_hull_meV_per_atom": 30, "band_gap_eV": 2.87, "magnetic_order": "none"}, "notes_on_the_results": {"notes": ["Spin–orbit coupling doesn't change the gap in r²SCAN on this structure, and so is taken not to change HSE06's."]}, "run_times": {"this_property": ["HSE06 single point with band energies (12 atoms, 64 k-points, bands at 3 k-points): 27 s on 16 vCPUs (Intel Xeon).", "r²SCAN+SOC single point with band energies (12 atoms, 64 k-points, with a search for the band edges over many further k-points): 30 s on 16 vCPUs (Intel Xeon).", "Together these used 15 vCPU-minutes.", "Of these, the runs added for a study of the band edges with spin–orbit coupling (methods run: r²SCAN+SOC) used 8.0 vCPU-minutes.", "A calculation may also rest on runs that weren't added for it."]}}